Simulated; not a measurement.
{"formula": "Rb2Y2NpS6", "space_group": "C2/m", "property": "orbital make-up of the electronic states", "method": {"name": "r²SCAN+rVV10, with Löwdin's projections of the states", "program": "our DFT code", "known_error": "In our tests on 61 crystals, our DFT code and VASP agreed within 0.05 eV on a centre and 1 point on a share nine times in ten, but another choice of orbitals often changes a share by 10 to 60% of itself, and typically moves a centre by 0.1 eV, or by 0.3 for an early metal's d and 0.7 for a metal's p."}, "notes": ["Our DFT code projects the states on free atoms' orbitals, made orthogonal by Löwdin's method, and our own script averages over energy, so counts and shares are approximate.", "A shell's centre is the mean energy of the middle 80% of its filled states, over all its element's atoms, and its marks are the means around their 10% and 90% points. Its count includes its share of the bonds, so a formally empty shell has one too.", "Energies are from the valence-band top, and states are counted down to −12 eV, or −17 for Rb 4p, Y 4d, Np 6d and S 3p. A shell may have gaps between its marks, so its centre is a mean and needn't be a level. Weight in a distant band can pull a mark far out, and the centre too.", "In reality the 5f states of Np are much changed by spin–orbit coupling and by correlation, which are left out, so their figures are only a rough guide.", "The shares of the highest filled and the lowest empty state are means over any states that are degenerate with them. Those within 0.3 eV can differ, since a flatter band nearby can outweigh that state.", "The rest of the states lies in shells that aren't named, such as most elements' outer s, or in no orbital, as between the atoms. Most metals' empty p shells aren't projected on, so their neighbours' counts and shares take in part of that weight.", "The d shells of Y and Np are wide enough to take in part of the neighbours' states, so their weight in the filled states can be too high.", "These states are calculated without spin–orbit coupling, which would split Rb 4p.", "The remaining notes are on the crystal's structure and ground state.", "A partly filled 5f shell has several states in r²SCAN, and a calculation can end in one that is up to 0.1 eV per atom above the lowest, with another gap and another ranking of the magnetic orders.", "The ground state's moments on neptunium are the spins alone, without the orbital moments that spin–orbit coupling brings. The real moments on neptunium, and their order, may be quite different, or they may vanish.", "r²SCAN puts the filled 5f levels of neptunium too high and the empty ones too low, so the real gap may be much wider than r²SCAN's.", "With spin–orbit coupling a gap in r²SCAN+rVV10 is usually too narrow, so it needn't be nearer the real one than the gap without.", "r²SCAN+rVV10 can choose the wrong magnetic order, or give one to a crystal that really has none."], "values": {"filled_shells": {"Rb 4p": {"electrons_per_atom": 6.0, "centre_eV": -10.37, "lower_mark_eV": -10.9, "upper_mark_eV": -10.2}, "Y 4d": {"electrons_per_atom": 1.7, "centre_eV": null, "lower_mark_eV": null, "upper_mark_eV": -1.4}, "Np 6d": {"electrons_per_atom": 2.3, "centre_eV": null, "lower_mark_eV": null, "upper_mark_eV": -1.7}, "Np 5f": {"electrons_per_atom": 3.9, "centre_eV": -0.52, "lower_mark_eV": -1.8, "upper_mark_eV": -0.1}, "S 3p": {"electrons_per_atom": 4.8, "centre_eV": -1.83, "lower_mark_eV": -2.9, "upper_mark_eV": -0.9}}, "shares_within_0.3_eV_of_the_valence_band_top_percent": {"Np 5f": 78, "S 3p": 19, "Y 4d": 2, "the rest": 1}, "shares_within_0.3_eV_of_the_conduction_band_bottom_percent": {"Np 5f": 78, "S 3p": 11, "Y 4d": 8, "the rest": 3}, "shares_of_the_highest_filled_state_percent": {"Np 5f": 74, "S 3p": 23, "Y 4d": 2, "the rest": 1}, "shares_of_the_lowest_empty_state_percent": {"Np 5f": 79, "Y 4d": 12, "S 3p": 6, "the rest": 3}}, "structure": {"cell": {"a": 6.939, "b": 12.005, "c": 8.094, "beta": 106.87}, "sites": [["Rb", "4g", 0, 0.1689, 0], ["Y", "4h", 0, 0.3338, 0.5], ["Np", "2c", 0, 0, 0.5], ["S", "4i", 0.2634, 0, 0.3111], ["S", "8j", 0.2276, 0.1648, 0.6889]], "relaxed_in": "r²SCAN+rVV10", "starting_structure": "a calculated one from the Alexandria database"}, "ground_state": {"method": "r²SCAN+rVV10", "program": "our DFT code", "energy_above_hull_meV_per_atom": 3, "magnetic_order": "antiferromagnetic"}, "notes_on_the_results": {"notes": ["Part of Y 4d lies far down, among the s bands, which pull its lower mark down to −11.4 eV, and can pull its centre too, which comes out at −3.10 eV, so neither is given as a value.", "Part of Np 6d lies far down, among the s bands, which pull its lower mark down to −11.7 eV, and can pull its centre too, which comes out at −3.96 eV, so neither is given as a value.", "The highest energy at which Rb 4p holds most of the states is −10.06 eV, and the next band begins 6.50 eV above that."]}, "run_times": {"this_property": ["Our DFT code, r²SCAN+rVV10 single point with density of states (22 atoms, 48 k-points, 315-point k-mesh for the density of states, spin-polarised): 6.5 min on 16 vCPUs (Intel Xeon)."]}}